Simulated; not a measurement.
{"film": "amorphous In–Ga–Zn oxide (In:Ga:Zn = 2:1:1)", "defect": "an oxygen vacancy", "method": "Plane-wave PAW DFT in VASP 6.6.1, with the potentials In_d, Ga_d_GW, Zn, O and H, at 450 eV, in a periodic amorphous cell of about 72 metal atoms, made self-consistent at the one k-point (¼, ¼, ¼). Each run begins with a rough one in PBEsol, which in a charged cell gives a BRMIX warning, as it starts from neutral atoms. Every run is a single point at a structure that r²SCAN relaxed in our DFT code, in a cell that a learned potential had quenched. A defect's structure is a minimum from a search about one site. It needn't be the lowest there, nor its charge the stable one. The cell has one defect for about 100 O, and a uniform background cancels any charge. Its O are matched to the perfect film's by the least movement, which also names any vacant site, and a distance from the defect is from the nearest of that site and its H. The O K edge is the absorption of X-rays by one O's 1s electron, in the dipole approximation, as the mean of three polarisations. The cell is made self-consistent, without spin, with a whole 1s electron or half of one taken from that O and from the cell, in the meta-GGA r²SCAN or LAK. With that density held, the empty levels are found at four special k-points. A line's energy is its level, plus the cost in total energy of the whole hole in the same functional, plus one constant for each method, which puts crystalline ZnO's highest peak at 537.6 eV, the median of seven published spectra, which span 1.1 eV. Lines are Gaussians, 1 eV wide at half height, and there are no vibrations or excitations of a second electron. Everything is for 528 to 548 eV. The edge is where the cross-section first reaches 0.25 Mb, the mean energy is weighted by it, and a peak is a maximum that stands out by 3% of the highest. An initial-state shift is the depth of r²SCAN's 1s level with no hole, less the mean in the perfect cell. For that, the levels of the half of the atoms that lie furthest from the defect are aligned with the perfect cell's. The O is the hydroxyl's, or at a vacancy the one within 4 Å whose level the vacancy changes most, up or down. It's compared with the O at the same site of the perfect film. A film's spectrum would be the mean over all its O. In, Ga and Zn count as bonded to O within 2.65, 2.35 and 2.5 Å, and to H within 2.45, 2.2 and 2.25, and H to O within 1.3.", "film's_making": "The film is modelled by 8 cubic, periodic and stoichiometric cells of 171 atoms, with no surface and no hydrogen of their own. A learned potential cooled each from a melt, at 10 K/ps from 1,900 to 700 K, at no pressure. r²SCAN relaxed the cells to zero pressure, though a cube keeps a shear stress of about 1 GPa, and aged them: it put a vacancy (neutral, and +2) or a proton at each O, or a hydride beside each metal atom, relaxed, undid that and relaxed again, and kept any form that was over 0.04 eV lower with no O–O or metal–metal bond. A wider search can still find lower ones. A sputtered or ALD film isn't made so, and its structure may differ.", "known_errors": "At three sites in r²SCAN with a whole hole, a 3×3×3 mesh in place of the four k-points changed the cross-section by 1% on average, and moved the edge and peaks by at most 0.1 eV, though a faint peak can come or go. No larger cell was tried, and no second code has repeated a spectrum.", "lab_check": "Six measured peaks of crystalline β-Ga₂O₃, In₂O₃ and Mg(OH)₂ were compared with our nearest ones. On the scale that we had fixed beforehand, from the highest peaks of ZnO and MgO, r²SCAN's with a whole hole were 1.0 eV off on average, or 30% of the peaks' spacing, which misses our bar of 15%. That matched different peaks of MgO, so after seeing the spectra we set the scale here on ZnO alone. On it the miss is 0.5 eV (15%) with a whole hole in either functional, which is no fresh test. Half a hole does as well on the oxides, but gives no separate first peak in the hydroxide. The heights weren't checked, and we found no measured spectrum of a film like these or of a defect.", "series": "O K edges: oxygen vacancies in amorphous In–Ga–Zn oxide (In:Ga:Zn = 2:1:1)", "cell": {"name": "cell 8, site 152", "atoms_with_no_defect": "In36 Ga18 Zn18 O99", "side_Å": 12.94, "film's_density_g/cm³": 6.1}, "charge": "0", "metals_about_the_vacant_site_in_the_perfect_film": "In3Zn", "atoms_within_4_Å_of_the_defect_or_described_below,_by_their_numbers_in_this_cell,_xyz_in_Å": "the vacant site: 0.00 0.00 0.00; In 20: 1.31 -1.23 -0.26; Zn 61: -1.64 1.02 -0.91; O 154: -0.52 2.06 0.31; In 33: 0.32 1.04 1.97; In 19: 1.36 1.57 -0.95; O 108: 2.20 -0.35 1.65; O 159: -0.22 1.75 -2.33; O 139: -1.94 -2.31 0.14; O 167: -1.96 -0.42 -2.29; O 157: -1.81 0.35 2.43; O 113: 0.17 -2.69 -1.51; O 153: 2.12 2.10 1.18; O 132: 1.03 -2.84 1.11; Ga 41: -1.64 -2.19 -1.78; Ga 44: -0.77 -3.13 1.33; Zn 60: -0.38 0.31 -3.54; O 165: -3.37 1.57 -0.27; O 73: 0.57 0.03 3.79; O 133: 3.36 1.05 -1.73; In 22: 1.72 -1.93 2.96; O 92: 2.98 -2.44 -0.88", "O": "atom 154", "is": "the most changed O within 4 Å", "neighbours_(and_how_many_O_each_metal_has)": "Zn at 1.96 Å (4 O), In at 2.12 Å (6 O), In at 2.22 Å (6 O), In at 2.32 Å (5 O)", "from_the_defect_Å": 2.15, "in_the_perfect_film": "In at 2.04 Å (6 O), Zn at 2.09 Å (5 O), In at 2.23 Å (6 O), In at 2.26 Å (7 O)", "moved_from_there_Å": 0.39, "initial-state_shift_in_r²SCAN_eV": -0.09, "of_which_the_change_from_the_perfect_film_eV": 0.82, "absorption_in_the_perfect_film": {"cross-section_in_Mb_at_every_0.5_eV_from_528_eV": {"r²SCAN, whole hole": "0.00 0.00 0.00 0.01 0.03 0.06 0.15 0.30 0.56 0.82 0.90 0.80 0.60 0.56 0.60 0.57 0.59 0.64 0.69 0.71 0.64 0.61 0.63 0.65 0.66 0.71 0.70 0.62 0.50 0.41 0.37 0.37 0.35 0.34 0.34 0.34 0.37 0.39 0.37 0.34 0.34", "r²SCAN, half a hole": "0.00 0.00 0.01 0.03 0.05 0.10 0.18 0.31 0.57 0.88 1.01 0.84 0.68 0.67 0.63 0.62 0.65 0.74 0.83 0.79 0.71 0.73 0.78 0.74 0.73 0.82 0.90 0.82 0.66 0.55 0.50 0.46 0.43 0.41 0.39 0.41 0.43 0.42 0.40 0.39 0.38", "LAK, whole hole": "0.00 0.00 0.00 0.01 0.03 0.07 0.16 0.31 0.56 0.78 0.85 0.78 0.61 0.56 0.59 0.56 0.58 0.63 0.68 0.68 0.61 0.57 0.60 0.62 0.62 0.66 0.67 0.62 0.51 0.41 0.37 0.35 0.34 0.35 0.35 0.34 0.36 0.38 0.36 0.34 0.34"}, "peaks_in_eV_(and_Mb)": {"r²SCAN, whole hole": "532.9 (0.90), 534.9 (0.60), 537.3 (0.71), 540.7 (0.72), 546.5 (0.39)", "r²SCAN, half a hole": "532.9 (1.01), 537.1 (0.83), 539.0 (0.78), 541.0 (0.90), 546.0 (0.43)", "LAK, whole hole": "533.0 (0.85), 534.9 (0.59), 537.2 (0.69), 540.8 (0.68), 546.5 (0.38)"}, "edge_eV": {"r²SCAN, whole hole": 531.37, "r²SCAN, half a hole": 531.31, "LAK, whole hole": 531.34}, "mean_energy_eV": {"r²SCAN, whole hole": 538.56, "r²SCAN, half a hole": 538.69, "LAK, whole hole": 538.57}}, "absorption_with_the_defect": {"cross-section_in_Mb_at_every_0.5_eV_from_528_eV": {"r²SCAN, whole hole": "0.00 0.00 0.00 0.00 0.02 0.06 0.20 0.47 0.74 0.91 0.89 0.72 0.57 0.51 0.50 0.52 0.54 0.57 0.59 0.59 0.59 0.60 0.61 0.63 0.66 0.68 0.68 0.66 0.59 0.50 0.43 0.38 0.37 0.35 0.34 0.38 0.40 0.41 0.41 0.37 0.34", "r²SCAN, half a hole": "0.00 0.00 0.00 0.02 0.05 0.14 0.33 0.57 0.74 0.96 1.04 0.87 0.71 0.63 0.58 0.57 0.60 0.64 0.66 0.67 0.66 0.67 0.69 0.70 0.75 0.81 0.84 0.84 0.73 0.60 0.51 0.48 0.46 0.42 0.43 0.45 0.47 0.46 0.43 0.40 0.39", "LAK, whole hole": "0.00 0.00 0.00 0.00 0.02 0.08 0.24 0.51 0.75 0.88 0.85 0.67 0.53 0.49 0.49 0.51 0.52 0.55 0.57 0.56 0.56 0.56 0.58 0.61 0.63 0.64 0.64 0.64 0.58 0.49 0.42 0.38 0.37 0.35 0.35 0.38 0.39 0.41 0.41 0.36 0.33"}, "peaks_in_eV_(and_Mb)": {"r²SCAN, whole hole": "532.7 (0.93), 540.8 (0.68), 546.6 (0.41)", "r²SCAN, half a hole": "532.9 (1.05), 541.3 (0.85), 546.1 (0.47)", "LAK, whole hole": "532.7 (0.89), 541.1 (0.64), 546.7 (0.42)"}, "edge_eV": {"r²SCAN, whole hole": 531.11, "r²SCAN, half a hole": 530.82, "LAK, whole hole": 531.02}, "mean_energy_eV": {"r²SCAN, whole hole": 538.63, "r²SCAN, half a hole": 538.61, "LAK, whole hole": 538.62}}, "change_from_the_perfect_film_eV": {"edge": {"r²SCAN, whole hole": -0.26, "r²SCAN, half a hole": -0.49, "LAK, whole hole": -0.32}, "mean energy": {"r²SCAN, whole hole": 0.06, "r²SCAN, half a hole": -0.08, "LAK, whole hole": 0.05}}, "run_times": ["r²SCAN ground state, with core levels and field gradients, in VASP, 2 runs (170 to 171 atoms): 668 to 1,074 s each on 16 vCPUs (AMD EPYC, Intel Xeon).", "r²SCAN single point with a core hole, and its absorption at that density, in VASP, 2 runs (170 to 171 atoms): 1,896 to 2,144 s each on 16 vCPUs (AMD EPYC, Intel Xeon).", "r²SCAN single point with half a core hole, and its absorption at that density, in VASP, 2 runs (170 to 171 atoms): 2,176 to 2,872 s each on 16 vCPUs (AMD EPYC, Intel Xeon).", "LAK single point with a core hole, and its absorption at that density, in VASP, 2 runs (170 to 171 atoms): 3,037 to 5,705 s each on 16 vCPUs (AMD EPYC).", "LAK ground state, with core levels and field gradients, in VASP, 2 runs (170 to 171 atoms): 538 to 758 s each on 16 vCPUs (AMD EPYC)."]}